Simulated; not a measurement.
{"formula": "Ti4InN", "space_group": "Cmcm", "property": "orbital make-up of the electronic states", "method": {"name": "r²SCAN, with Löwdin's projections of the states", "program": "our DFT code", "known_error": "In our tests on 61 crystals, our DFT code and VASP agreed within 0.05 eV on a centre and 1 point on a share nine times in ten, but another choice of orbitals often changes a share by 10 to 60% of itself, and typically moves a centre by 0.1 eV, or by 0.3 for an early metal's d and 0.7 for a metal's p."}, "notes": ["Our DFT code projects the states on free atoms' orbitals, made orthogonal by Löwdin's method, and our own script averages over energy, so counts and shares are approximate.", "A shell's centre is the mean energy of the middle 80% of its filled states, over all its element's atoms, and its marks are the means around their 10% and 90% points. Its count includes its share of the bonds, so a formally empty shell has one too.", "What a shell has below the lowest energy that is counted, as in the 2s bands of N, O and F, is left out, so its count can be short.", "Energies are from the Fermi level, and states are counted down to −12 eV, or −17 for In 5s. A shell may have gaps between its marks, so its centre is a mean and needn't be a level. Weight in a distant band can pull a mark far out, and the centre too.", "Densities of states are of both spins, and are converged to about 5%, except beside narrow peaks and in dips. Those at the Fermi level are averaged over about 0.1 eV, so beside a steep edge they take in its tail.", "The rest of the states lies in shells that aren't named, such as most elements' outer s, or in no orbital, as between the atoms. Most metals' empty p shells aren't projected on, so their neighbours' counts and shares take in part of that weight.", "These states are calculated without spin–orbit coupling, which would split In 5p."], "caution": "The crystal's structure or ground state is in some doubt; see the notes after the results.", "values": {"filled_shells": {"Ti 3d": {"electrons_per_atom": 2.8, "centre_eV": -1.64, "lower_mark_eV": -5.1, "upper_mark_eV": -0.3}, "In 5s": {"electrons_per_atom": 1.2, "centre_eV": -6.62, "lower_mark_eV": -7.6, "upper_mark_eV": -4.3}, "In 5p": {"electrons_per_atom": 2.7, "centre_eV": -2.57, "lower_mark_eV": -4.6, "upper_mark_eV": -1.5}, "N 2p": {"electrons_per_atom": 4.2, "centre_eV": -5.29, "lower_mark_eV": -6.3, "upper_mark_eV": -3.9}}, "states_at_the_fermi_level_per_eV_per_atom": 0.6, "mean_states_per_eV_per_atom_in_ranges_from_the_fermi_level": {"−1.5 to 0 eV": 0.8, "−0.3 to 0 eV": 0.83, "0 to 0.3 eV": 0.59, "0 to 1.5 eV": 0.9}, "shares_at_the_fermi_level_percent": {"Ti 3d": 90, "In 5p": 3, "N 2p": 1, "the rest": 5}, "states_at_the_fermi_level_per_eV_per_atom_of_its_element": {"Ti 3d": 0.81, "In 5s": 0.01, "In 5p": 0.12, "N 2p": 0.047}}, "structure": {"cell": {"a": 4.417, "b": 14.23, "c": 5.828}, "sites": [["Ti", "4a", 0, 0, 0], ["Ti", "4c", 0, 0.395, 0.25], ["Ti", "8f", 0, 0.2013, 0.5042], ["In", "4c", 0, 0.608, 0.25], ["N", "4c", 0, 0.8997, 0.25]], "relaxed_in": "r²SCAN", "starting_structure": "a calculated one from the Alexandria database"}, "ground_state": {"method": "r²SCAN", "program": "our DFT code", "energy_above_hull_meV_per_atom": 66, "magnetic_order": "ferrimagnetic", "kind_of_order_is_decided_in_this_method": false}, "notes_on_the_results": {"notes": ["Within 1.5 eV of the Fermi level the density of states, per eV and atom and averaged over about 0.1 eV, is highest (1.14) at +1.15 eV. Within 1.5 eV of the Fermi level it is lowest (0.55) at +0.10 eV.", "The remaining notes are on the crystal's structure and ground state.", "DFT often gives a metal weak moments that the real one lacks, so this one's may not be real."]}, "run_times": {"this_property": ["Our DFT code, r²SCAN single point with density of states (12 atoms, 486 k-points, 2,816-point k-mesh for the density of states, spin-polarised): 85 s on 16 vCPUs (AMD EPYC)."]}}